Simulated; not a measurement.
{"material": "amorphous Y₇₂Al₁₅Hf₁₃ oxide", "family": "amorphous high-κ oxides", "design": {"base": "Y", "second": "Al", "second_percent": 15, "third": "Hf", "third_percent": 13, "fourth": null, "fourth_percent": 0, "nitrogen": 0}, "nominal_atomic_percent": {"Al": 5.85, "Hf": 5.07, "O": 61.01, "Y": 28.07}, "method": "One cell of this glass, which learned potentials quenched from the melt and DFT then relaxed. One cell's values scatter about the glass's. Springs kept the hot anions from pairing. So fast a quench leaves more disorder than a real glass has, and the composition may really crystallise or unmix. VASP then calculated the cells in r²SCAN+rVV10 at one k-point, without spin. A cell counts as relaxed if no force is over 0.15 eV/Å. A learned potential proposes how the ions follow a strain or a field, and directions in which it slides are pinned. That can leave one cell's modulus a fifth too high. The moduli are Voigt's averages, an upper bound. Neighbours are counted within 1.32 times the cation's usual distance to its three nearest anions, and their means are over the cations. The mean bond length averages each kind of bond's median. The formation energy is from the elements' crystals and molecules, whose runs had their own cutoff and k-meshes, with no correction. The electrons' responses are plain r²SCAN's. The spectrum is of independent electrons on a finer mesh, with the empty bands raised by HSE06's shift. Tauc's line is fitted where α is 30,000 to 200,000 per cm, and no gap is given where it ends well below the cells' lowest transitions. The index is at 633 nm, from ε∞ in a finite field, with that spectrum's dispersion.", "check_against_measurements": {"summary": "Against measurements on dense films and bulk glasses of oxides and oxynitrides, this method's mean error, and its root-mean-square error in a change, were: density 1% low and 5% (45 cases); Young's modulus 18% low and 21% (29 cases); index 1% high and 3% (34 cases); dielectric constant κ 3% low and 37% (76 cases); Tauc gap 13% low and 23% (31 cases, and 1 with no value). Over amorphous materials of all sorts, they were 1% high and 2% for 50 bond lengths, and 1% high and 13% for 53 coordination numbers. No formation energy or thermal conductivity was compared.", "properties": {"density": {"bar": "met", "least_change_taken_as_resolved": "12%"}, "Young's modulus": {"bar": "missed, with an error in a change of 21% (23% among films), against a bar of 11% and 64% for predicting no change", "least_change_taken_as_resolved": "26%"}, "refractive index": {"bar": "missed, with an error in a change of 4.1% among films, against a bar of 3.5% and 19% for predicting no change", "least_change_taken_as_resolved": "7%"}, "dielectric constant κ": {"bar": "missed, with an error in a change of 37% (45% among films), against a bar of 15% and 90% for predicting no change", "least_change_taken_as_resolved": "57%"}, "Tauc gap": {"bar": "missed, with an error in a change of 23%, against a bar of 9% and 39% for predicting no change", "least_change_taken_as_resolved": "26%"}, "mean bond length": {"bar": "missed, with an error in a change of 2.7% among films, against a bar of 2% and 22% for predicting no change", "least_change_taken_as_resolved": "4%"}, "mean coordination number": {"bar": "missed, with an error in a change of 13% (15% among films), against a bar of 10% and 69% for predicting no change", "least_change_taken_as_resolved": "17%"}}}, "atoms_in_the_cell": {"Al": 6, "Hf": 5, "O": 61, "Y": 28}, "density_g_per_cm3": 5.548, "youngs_modulus_gpa": 121.938, "mean_coordination": 6.103, "mean_bond_length_angstrom": 2.209, "formation_energy_ev_per_atom": -3.74, "static_dielectric_constant": 16.944, "refractive_index": 1.967, "tauc_gap_ev": 5.401, "bulk_modulus_gpa": 104.255, "shear_modulus_gpa": 46.717, "electronic_dielectric_constant": 3.766, "hse06_gap_between_levels_at_gamma_ev": 5.342, "failures": [], "structure_from_the_learned_potential": {"cubic_cell_side_angstrom": 11.061, "positions_angstrom": {"Al": [[5.156, 2.216, 4.383], [9.731, 9.13, 0.334], [6.232, 8.732, 4.129], [9.494, 6.904, 8.922], [0.052, 9.466, 9.044], [1.754, 9.962, 6.991]], "Hf": [[5.89, 1.413, 9.188], [0.0, 1.236, 1.781], [0.001, 3.789, 3.982], [2.093, 2.125, 9.908], [9.429, 0.835, 8.489]], "O": [[8.763, 7.698, 10.315], [1.931, 8.479, 2.692], [5.663, 3.235, 9.861], [5.891, 1.292, 7.211], [1.0, 6.056, 0.841], [6.89, 5.421, 5.549], [9.665, 7.81, 1.692], [3.501, 2.713, 0.394], [9.7, 10.295, 9.838], [10.426, 5.538, 9.476], [3.783, 0.974, 9.107], [6.89, 1.953, 4.532], [9.738, 7.695, 4.445], [0.46, 3.002, 5.742], [6.926, 4.603, 2.789], [9.073, 3.846, 4.627], [1.147, 3.716, 10.562], [7.893, 4.948, 0.158], [4.528, 8.529, 3.972], [10.777, 7.899, 8.244], [4.524, 3.16, 3.004], [3.167, 5.971, 3.378], [2.479, 2.931, 8.011], [7.902, 1.888, 9.261], [6.86, 10.249, 3.483], [5.905, 10.72, 10.147], [1.71, 5.65, 7.471], [4.123, 0.827, 4.421], [1.78, 0.34, 5.916], [0.621, 5.586, 4.508], [0.093, 1.85, 8.842], [7.144, 7.534, 3.214], [8.276, 7.255, 7.726], [4.621, 5.597, 1.097], [5.865, 5.507, 8.549], [1.576, 8.708, 5.742], [10.467, 10.366, 1.571], [5.802, 8.065, 0.689], [1.256, 3.065, 2.432], [10.879, 10.387, 7.394], [1.493, 0.838, 0.336], [9.29, 10.385, 4.99], [0.309, 8.67, 10.703], [3.624, 10.129, 6.993], [6.891, 8.797, 5.744], [1.792, 9.6, 8.759], [4.243, 6.145, 6.159], [1.491, 0.272, 3.013], [3.875, 10.484, 1.684], [10.139, 1.745, 3.524], [8.118, 10.305, 7.739], [3.143, 8.205, 10.802], [3.159, 5.526, 9.78], [9.687, 2.454, 1.002], [9.962, 5.032, 2.53], [8.02, 9.601, 0.836], [8.968, 1.491, 6.613], [6.582, 1.695, 1.524], [4.679, 3.311, 5.727], [9.019, 4.132, 7.672], [5.543, 8.297, 8.735]], "Y": [[6.125, 10.603, 1.361], [4.87, 6.723, 10.213], [4.999, 5.072, 4.235], [3.158, 1.483, 2.231], [0.294, 6.944, 2.756], [2.583, 4.597, 1.136], [7.637, 6.987, 1.113], [8.943, 9.404, 3.092], [10.322, 4.498, 0.415], [8.428, 5.894, 4.089], [9.519, 8.701, 6.422], [2.205, 6.645, 5.551], [7.427, 9.25, 9.486], [7.289, 0.016, 5.808], [7.698, 3.355, 6.162], [8.179, 2.686, 2.758], [0.227, 3.913, 7.783], [1.386, 6.795, 9.749], [10.804, 0.883, 5.471], [5.693, 3.64, 1.03], [3.768, 4.693, 7.813], [1.774, 9.749, 0.943], [3.96, 9.774, 9.134], [7.563, 4.235, 9.272], [6.194, 7.042, 6.961], [2.822, 10.016, 4.282], [3.574, 1.338, 6.743], [3.945, 7.627, 2.051]]}}, "structure_relaxed_by_dft": {"cubic_cell_side_angstrom": 11.059, "positions_angstrom": {"Al": [[5.154, 2.217, 4.36], [9.724, 9.116, 0.335], [6.229, 8.732, 4.131], [9.491, 6.903, 8.919], [0.051, 9.465, 9.05], [1.755, 9.98, 7.012]], "Hf": [[5.9, 1.423, 9.183], [0.006, 1.237, 1.783], [11.056, 3.783, 3.982], [2.109, 2.132, 9.907], [9.431, 0.824, 8.479]], "O": [[8.751, 7.683, 10.319], [1.922, 8.486, 2.693], [5.659, 3.249, 9.839], [5.916, 1.328, 7.204], [0.998, 6.045, 0.853], [6.878, 5.404, 5.559], [9.661, 7.791, 1.69], [3.505, 2.722, 0.385], [9.693, 10.285, 9.841], [10.394, 5.522, 9.483], [3.803, 0.992, 9.108], [6.886, 1.957, 4.514], [9.738, 7.686, 4.444], [0.461, 2.997, 5.743], [6.923, 4.605, 2.802], [9.069, 3.839, 4.634], [1.153, 3.732, 10.537], [7.852, 4.929, 0.177], [4.524, 8.531, 3.976], [10.78, 7.897, 8.248], [4.512, 3.166, 2.988], [3.151, 5.971, 3.36], [2.489, 2.933, 8.01], [7.91, 1.895, 9.25], [6.858, 10.246, 3.481], [5.917, 10.72, 10.139], [1.708, 5.656, 7.488], [4.128, 0.821, 4.405], [1.79, 0.353, 5.931], [0.626, 5.58, 4.512], [0.098, 1.838, 8.837], [7.129, 7.524, 3.219], [8.274, 7.25, 7.722], [4.637, 5.614, 1.107], [5.872, 5.512, 8.545], [1.571, 8.715, 5.767], [10.474, 10.355, 1.571], [5.803, 8.087, 0.679], [1.243, 3.07, 2.412], [10.875, 10.388, 7.397], [1.504, 0.844, 0.34], [9.299, 10.383, 4.982], [0.297, 8.647, 10.701], [3.628, 10.129, 7.012], [6.912, 8.79, 5.737], [1.786, 9.67, 8.793], [4.239, 6.144, 6.156], [1.491, 0.284, 3.016], [3.867, 10.461, 1.659], [10.137, 1.755, 3.517], [8.12, 10.299, 7.732], [3.13, 8.187, 10.795], [3.172, 5.515, 9.789], [9.685, 2.45, 0.992], [9.953, 5.012, 2.54], [8.023, 9.596, 0.843], [8.967, 1.481, 6.605], [6.568, 1.692, 1.517], [4.663, 3.305, 5.707], [9.025, 4.122, 7.659], [5.528, 8.295, 8.726]], "Y": [[6.121, 10.585, 1.355], [4.874, 6.727, 10.212], [4.994, 5.077, 4.223], [3.166, 1.47, 2.212], [0.3, 6.939, 2.767], [2.592, 4.6, 1.152], [7.626, 6.97, 1.126], [8.943, 9.393, 3.09], [10.332, 4.489, 0.424], [8.421, 5.885, 4.109], [9.517, 8.7, 6.419], [2.197, 6.649, 5.564], [7.42, 9.239, 9.481], [7.296, 0.022, 5.79], [7.682, 3.336, 6.169], [8.181, 2.702, 2.748], [0.232, 3.909, 7.787], [1.383, 6.764, 9.764], [10.807, 0.88, 5.465], [5.7, 3.649, 1.012], [3.775, 4.694, 7.822], [1.754, 9.745, 0.934], [3.964, 9.788, 9.153], [7.573, 4.243, 9.267], [6.189, 7.043, 6.953], [2.811, 10.014, 4.289], [3.585, 1.353, 6.737], [3.944, 7.648, 2.044]]}}, "run_times": ["melt and quench on the learned potential PET-MAD-S 1.6 (with VASP's single points, to correct its pressure), 6 runs (100 atoms): 7,489 to 11,752 s each on 4 vCPUs (AMD EPYC).", "r²SCAN+rVV10 relaxation in VASP, 6 runs (100 atoms): 315 to 919 s each on 16 vCPUs (AMD EPYC, Intel Xeon).", "r²SCAN response to a field in VASP, 4 runs (100 atoms): 1,059 to 1,714 s each on 16 vCPUs (AMD EPYC, Intel Xeon).", "r²SCAN+rVV10 force constants in VASP, 4 runs (100 atoms): 567 to 817 s each on 16 vCPUs (AMD EPYC).", "r²SCAN+rVV10 elastic constants in VASP, 6 runs (100 atoms): 788 to 1,195 s each on 16 vCPUs (AMD EPYC, Intel Xeon).", "HSE06 levels in VASP, 4 runs (100 atoms): 265 to 372 s each on 16 vCPUs (AMD EPYC, Intel Xeon).", "r²SCAN optical spectrum in VASP, 4 runs (100 atoms): 587 to 927 s each on 16 vCPUs (AMD EPYC, Intel Xeon)."]}